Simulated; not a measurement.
{"conductor": "Rh (fcc)", "boundary": "Σ9 (114)[1-10] symmetric tilt boundary", "disorientation_deg": 38.9, "guest": "Sn", "series": ["The resistance that guests add to the Σ9 (114)[1-10] symmetric tilt boundary of Rh (fcc)", "The resistance that Sn adds to conductors' grain boundaries"], "method": "Landauer transmission at zero bias between two semi-infinite perfect crystals, from plane-wave PAW DFT in our DFT code, in r²SCAN, PBEsol and LAK (the meta-GGA of Lebeda, Aschebrock and Kümmel), all on one structure. The junction's potential comes from a slab of 120 atoms, with about 15 Å or more of each crystal, k-points that span 38 Å or more, a Gaussian smearing of 0.1 eV and no search for lower electronic states. Each crystal's potential comes from a bulk run of its own. The plane waves fade out smoothly around 450 eV in r²SCAN, 360 eV in PBEsol and 570 eV in LAK. The conductance per area, G, is averaged over the electrons' energies at 300 K, with the atoms at rest, and is summed over 483 inequivalent k-points in r²SCAN, which the program refined. With G₁ and G₂ the perfect crystals' ballistic conductances, the specific resistance is 1/G − (1/G₁ + 1/G₂)/2, a formula that takes the arriving electrons' directions to be randomised. 1 fΩ m² is 10⁻¹⁵ Ω m². Those sizes and methods are of the cell with 3.26 guests per nm². The clean boundary has the same cutoffs, in its own repeat.", "structure_found_by": "The clean boundary is flat, ordered and at 0 K. 1,774 trials on interatomic potentials, ranked by the learned potential PET-MAD, proposed its forms. r²SCAN relaxed the best in a periodic bicrystal, whose boundaries are about 12 Å apart, and this is the lowest that ended soundly, or the simplest that ties with it. It was then set between two perfect crystals at r²SCAN's lattice, which were held at the offset of that bicrystal's grains, and r²SCAN relaxed the 24 Å between them again, in a slab with about 7 Å or more of each. At 0.82 guests per nm², a learned potential proposed the guest's sites, r²SCAN relaxed 7 of them, and the lowest sound one was taken. Each denser cell starts from that site in a smaller repeat, with no new search, so it needn't be the lowest form at its coverage, and whether it would form wasn't calculated. Every cell was relaxed as a bicrystal with guests at one of its two boundaries, whose grains could part and slide, and then between perfect crystals as the clean one was. The guests are an ordered array, and not a random one. The dilute guest had no moment over 0.1 μB, so no cell has spin.", "tests": "On 15 ordered grain boundaries in 11 conductors, 25 Å of each crystal in the slab changed the resistance by at most 0.5%. Relaxing a region about 10 Å thicker around each of those boundaries changed its resistance by at most 2%. As a second code, SIESTA with TBtrans repeated 200 of our smaller ordered boundaries in PBEsol, on the same structures and by the same formula. Of those, 95 had a guest, and 183 were drawn at random. It gave no result on 2 more. Our DFT code's whole resistance differed from SIESTA's by a median 1.3%, and by at most 20%. In seven null tests, in which the guest was the host's own atom in a shaken supercell, the resistance came within 1.5% of the clean boundary's, and our margin for a real change is twice that. Without the refined run, what the guests add in the main method moved by a median 0.2% of the clean boundary's resistance, and by at most 3%, in 51 cells of 19 cases. A null test at copper's coherent twin was then 3.6% off, so without that run the margin is 7% at a boundary that reflects under a tenth.", "lab_check": "We found no usable measurement of what a known amount of an impurity adds to a boundary's resistance. On elemental metals' clean boundaries this method missed its lab check, as in earlier studies, since real polycrystals resisted up to several times as much.", "the_dilute_site": {"about": "In r²SCAN, PBEsol and RPBE, on r²SCAN's structures, scaled to each method's lattice, at a fixed length and at 0 K. A negative energy favours the boundary over the guest's lowest site in the bulk. In 20 tests, twice the area moved such an energy by about 0.04 eV on average (3 to 6% of the mean size), and by 0.2 eV at most. The lab check above isn't of these energies.", "sort": "in place of Rh", "distance_from_the_boundary's_plane_A": 2.2, "segregation_energy_eV": {"r²SCAN": -0.64, "PBEsol": -0.7, "RPBE": -0.6}}, "by_coverage": [{"guests_per_nm2": 0.82, "guests'_spacing_along_their_rows_and_between_those_A": [10.7, 11.3], "doubts": ["Some of these results are doubtful; see the notes after them."], "results": {"r²SCAN": {"specific_resistance_fOhm_m2": 0.458, "conductance_per_fOhm_m2": 1.137, "perfect_crystal's_ballistic_conductance_per_fOhm_m2": 2.37, "percent_of_channels_reflected": 52.1, "program's_estimate_of_the_k_sum's_error_in_the_conductance_percent": 0.8}, "PBEsol": {"specific_resistance_fOhm_m2": 0.469, "conductance_per_fOhm_m2": 1.119, "perfect_crystal's_ballistic_conductance_per_fOhm_m2": 2.36, "percent_of_channels_reflected": 52.5, "program's_estimate_of_the_k_sum's_error_in_the_conductance_percent": 0.9}, "LAK": {"specific_resistance_fOhm_m2": 0.447, "conductance_per_fOhm_m2": 1.156, "perfect_crystal's_ballistic_conductance_per_fOhm_m2": 2.39, "percent_of_channels_reflected": 51.7, "program's_estimate_of_the_k_sum's_error_in_the_conductance_percent": 0.9}}, "clean_boundary's_specific_resistance_fOhm_m2": {"r²SCAN": 0.41, "PBEsol": 0.419, "LAK": 0.399}, "added_resistance_fOhm_m2": {"r²SCAN": 0.049, "PBEsol": 0.05, "LAK": 0.048}, "added_as_percent_of_the_clean": {"r²SCAN": 12, "PBEsol": 12, "LAK": 12}, "agreement": "All 3 methods with a value have it raise the resistance, by 12%.", "in_r²SCAN": {"guest's_neighbours_within_1.25_times_its_shortest_bonds_A": {"Rh": [2.69, 2.69, 2.8, 2.83, 2.85, 2.85, 2.86, 2.86, 2.92, 2.92, 2.93, 2.93, 3.0]}, "widening_over_the_clean_boundary_A": 0.04, "grains'_slide_from_the_start_A": 0.01, "largest_change_in_a_distance_under_3.5_A_from_the_start_A": 0.02, "guest's_Bader_charge_e": 0.85}, "notes_on_the_results": {"doubts": ["In r²SCAN and PBEsol and LAK this cell or the clean one lacks the second, refined self-consistent run, so their difference is less sure."]}}, {"guests_per_nm2": 3.26, "guests'_spacing_along_their_rows_and_between_those_A": [2.7, 11.4], "doubts": ["Some of these results are doubtful; see the notes after them."], "results": {"r²SCAN": {"specific_resistance_fOhm_m2": 0.587, "conductance_per_fOhm_m2": 0.9911, "perfect_crystal's_ballistic_conductance_per_fOhm_m2": 2.37, "percent_of_channels_reflected": 58.2, "program's_estimate_of_the_k_sum's_error_in_the_conductance_percent": 0.9}, "PBEsol": {"specific_resistance_fOhm_m2": 0.602, "conductance_per_fOhm_m2": 0.9743, "perfect_crystal's_ballistic_conductance_per_fOhm_m2": 2.36, "percent_of_channels_reflected": 58.7, "program's_estimate_of_the_k_sum's_error_in_the_conductance_percent": 0.9}, "LAK": {"specific_resistance_fOhm_m2": 0.568, "conductance_per_fOhm_m2": 1.014, "perfect_crystal's_ballistic_conductance_per_fOhm_m2": 2.39, "percent_of_channels_reflected": 57.6, "program's_estimate_of_the_k_sum's_error_in_the_conductance_percent": 0.9}}, "clean_boundary's_specific_resistance_fOhm_m2": {"r²SCAN": 0.41, "PBEsol": 0.419, "LAK": 0.399}, "added_resistance_fOhm_m2": {"r²SCAN": 0.177, "PBEsol": 0.183, "LAK": 0.168}, "added_as_percent_of_the_clean": {"r²SCAN": 43, "PBEsol": 44, "LAK": 42}, "agreement": "All 3 methods with a value have it raise the resistance, by 42% to 44%.", "in_r²SCAN": {"guest's_neighbours_within_1.25_times_its_shortest_bonds_A": {"Sn": [2.69, 2.69], "Rh": [2.76, 2.77, 2.86, 2.86, 2.9, 2.9, 2.93, 2.97, 2.97, 3.19, 3.19]}, "widening_over_the_clean_boundary_A": 0.17, "grains'_slide_from_the_start_A": 0.16, "largest_change_in_a_distance_under_3.5_A_from_the_start_A": 0.37, "guest's_Bader_charge_e": 0.64}, "notes_on_the_results": {"doubts": ["In r²SCAN and PBEsol and LAK this cell or the clean one lacks the second, refined self-consistent run, so their difference is less sure."]}}], "the_boundary": {"about": "In r²SCAN, for the clean boundary in the periodic bicrystal. A bond joins atoms within 3.24 Å. An atom is disturbed if its neighbours lie, as a root mean square, over a tenth of the shortest bond from their places in either grain.", "lattice_constants_A": [3.801, 3.801, 3.801], "energy_J_m2": 1.258, "excess_volume_A3_per_A2": 0.16, "repeat's_area_A2": 30.6, "the_boundary's_plane_is": "a glide plane", "disturbed_atoms_per_nm2": 45.7, "net_bonds_missing_per_nm2": 6.5, "shortest_distances_A": {"bicrystal": {"Rh–Rh": 2.57}, "bulk": {"Rh–Rh": 2.69}}}, "structure_at_3.26_guests_per_nm2": {"guest's_place_among_the_atoms_between_counted_from_0": 22, "repeat_in_the_plane_A": [[2.6874, 0.0, 0.0], [0.0, 11.4019, 0.0]], "lower_crystal": {"fills_the_heights_below_A": 0.072, "vectors_A": [[-2.6874, 0.0, 0.0], [0.0, -11.4019, 0.0], [1.3437, -4.4341, 0.4479]], "atoms_A": [["Rh", 2.016, 2.853, 6.119]]}, "atoms_between_A": [["Rh", 0.672, 3.485, 0.29], ["Rh", 2.016, 10.451, 0.756], ["Rh", 0.672, 6.019, 1.183], ["Rh", 2.016, 1.584, 1.634], ["Rh", 0.672, 8.551, 2.094], ["Rh", 2.016, 4.113, 2.519], ["Rh", 0.672, 11.092, 2.999], ["Rh", 2.016, 6.646, 3.418], ["Rh", 0.672, 2.218, 3.875], ["Rh", 2.016, 9.184, 4.341], ["Rh", 0.672, 4.735, 4.75], ["Rh", 2.016, 0.312, 5.227], ["Rh", 0.672, 7.276, 5.647], ["Rh", 2.016, 2.826, 6.131], ["Rh", 0.672, 9.841, 6.593], ["Rh", 2.016, 5.374, 6.962], ["Rh", 0.672, 0.935, 7.498], ["Rh", 2.016, 7.932, 7.868], ["Rh", 0.672, 3.433, 8.343], ["Rh", 2.016, 10.438, 8.889], ["Rh", 0.672, 6.035, 9.103], ["Rh", 0.672, 8.468, 10.127], ["Sn", 2.016, 1.543, 10.08], ["Rh", 2.016, 4.27, 10.506], ["Rh", 0.672, 10.743, 11.315], ["Rh", 0.672, 6.354, 11.633], ["Rh", 0.672, 3.19, 12.462], ["Rh", 2.016, 8.485, 12.499], ["Rh", 2.016, 0.93, 12.95], ["Rh", 2.016, 5.39, 13.609], ["Rh", 0.672, 10.197, 14.025], ["Rh", 2.016, 2.993, 14.675], ["Rh", 0.672, 7.481, 14.769], ["Rh", 2.016, 0.528, 15.522], ["Rh", 0.672, 4.945, 15.875], ["Rh", 2.016, 9.344, 16.222], ["Rh", 0.672, 2.403, 16.849], ["Rh", 2.016, 6.849, 17.119], ["Rh", 0.672, 11.239, 17.669], ["Rh", 2.016, 4.318, 18.129], ["Rh", 0.672, 8.727, 18.497], ["Rh", 2.016, 1.749, 19.039], ["Rh", 0.672, 6.219, 19.407], ["Rh", 2.016, 10.619, 19.891], ["Rh", 0.672, 3.661, 20.348], ["Rh", 2.016, 8.099, 20.758], ["Rh", 0.672, 1.113, 21.254], ["Rh", 2.016, 5.566, 21.661], ["Rh", 0.672, 9.983, 22.13], ["Rh", 2.016, 3.019, 22.576], ["Rh", 0.672, 7.456, 23.01], ["Rh", 2.016, 0.479, 23.479], ["Rh", 0.672, 4.917, 23.906], ["Rh", 2.016, 9.346, 24.364]], "upper_crystal": {"fills_the_heights_above_A": 24.587, "vectors_A": [[2.6874, 0.0, 0.0], [0.0, 11.4019, 0.0], [-1.3437, 4.4341, 0.4479]], "atoms_A": [["Rh", 0.672, 8.711, 18.54]]}}, "run_times": ["r²SCAN relaxation between two leads, in our DFT code (86 atoms): 10 s on one H200.", "r²SCAN relaxation of a bicrystal and its third vector, in our DFT code, 2 runs (216 atoms): 97 to 580 s each on 32 vCPUs (AMD EPYC, AMD EPYC 9755).", "r²SCAN relaxation between two leads, in our DFT code, in which at least one calculation stopped for want of memory: 764 s on 32 vCPUs (Intel Xeon).", "r²SCAN relaxation between two leads, in our DFT code (344 atoms): 64 s on one H100.", "r²SCAN transmission in our DFT code, 2 runs (120 to 480 atoms): 98 to 1,255 s each on one H100.", "PBEsol transmission in our DFT code, 2 runs (120 to 480 atoms): 103 to 1,180 s each on one H100.", "LAK transmission in our DFT code, 2 runs (120 to 480 atoms): 100 to 3,705 s each on one H100.", "r²SCAN transmission in our DFT code (120 atoms): 892 s on 32 vCPUs (AMD EPYC 9755).", "PBEsol transmission in our DFT code (120 atoms): 817 s on 32 vCPUs (AMD EPYC 9755).", "LAK transmission in our DFT code (120 atoms): 1,144 s on 32 vCPUs (AMD EPYC 9755).", "r²SCAN relaxation of a bicrystal and its third vector, in our DFT code, 2 runs (54 atoms): 46 to 98 s each on 16 vCPUs (AMD EPYC, Intel Xeon).", "r²SCAN relaxation between two leads, in our DFT code (86 atoms): 188 s on 32 vCPUs (AMD EPYC)."]}